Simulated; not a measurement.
{"material": "Zr on AlAs(110)", "family": "semiconductors under one contact", "design": {"semiconductor": "AlAs", "face": "(110)", "contact": "Zr"}, "name": "Zr on AlAs(110)", "semiconductor": "AlAs", "semiconductor_face": "(110)", "contact": "Zr", "contact_structure": "hcp", "contact_space_group": "P6_3/mmc", "spin": "none, so any magnetic order is left out", "terminating_element": null, "segregated_element": null, "method": "Periodic cells of alternating semiconductor and contact, each with two interfaces and its own orientation of the contact, which takes the strain. The learned potential PET-MAD chose each cell's endings and arrangement. Our DFT code then relaxed all but the semiconductor's middle in r²SCAN (PAW, 480 eV). A barrier joins r²SCAN's Fermi level to the bulk's HSE06 band edges through the electrostatic potential in that middle, with spin–orbit coupling in the valence edge. It and the interface energy are means of the cell's two interfaces. The interface energy is against the bulk semiconductor and the strained contact, whose strain energy is the learned potential's, at the chemical potentials given, which are in the middle of any range that is left free, and against the pure element for any added atoms. That with no reservoir has each cell at the potentials that favour it least, of those that the two crystals allow. A relaxation has settled once its forces are under 0.12 eV/Å and the next step promises under 0.03 eV, or once they are under 0.35 eV/Å and two steps have gained under 0.03 eV.", "check_against_measurements": {"summary": "The calculated electron barriers were compared with 84 published values, for cleanly laid metals and a few silicides on 16 semiconductors, and their difference between two semiconductors under one contact was 0.42 eV off (root mean square), or 0.38 eV without two partly finished cases. Diamond, SiC, GaN and ZnO were then set aside, as their barriers had been 0.6 to 1.2 eV off in separate checks of changing the contact, and on the other eleven it was 0.30 eV off, against 0.58 eV for predicting none, with barriers that were 0.16 eV too low on average, and nearly 0.4 eV on ZnS, ZnTe and CdTe. The difference between two contacts on one III–V crystal was worse than predicting none, and so was that between two nitrides or other such compounds on Si or Ge. On Ge, counting a later comparison, six of the seven contacts that were calculated under 0.35 eV measure 0.49 to 0.60. The ordered alloys, InAs, GaSb, AlSb, AlP, BP, BAs, BeTe, CdSe, the polar faces of CdS, compound contacts on any of these but Si and Ge, hole barriers, interface energies and the effect of changing the face are unchecked.", "properties": {"electron barrier": {"bar": "missed, with an error in a change of 0.42 eV, against a bar of 0.40 and 1.50 for predicting no change, once two partly finished cases are counted", "least_change_taken_as_resolved": "0.45 eV"}}, "failed": {"a barrier's change between two contacts on one III–V crystal": "an error in a change of 0.22 eV, against a bar of 0.40 and 0.17 for predicting no change", "a barrier's change between two nitrides or other such compounds on Si or Ge": "an error in a change of 0.36 eV, against a bar of 0.40 and 0.26 for predicting no change"}}, "notes": ["arsenic's chemical potential is against its layers as r²SCAN relaxed them, which lie much further apart than in grey arsenic", "every interface is clean and at 0 K; the search lets the outer 3 to 4 Å of each crystal mix, which for a reactive metal can take up most or all of the contact, as that may be only 11 Å thick", "the search is short and can miss the lowest arrangement, and the barriers have no image lowering or band bending", "the k-mesh is shifted to leave out the zone's centre, so states at a band's very edge aren't sampled; a negative barrier means that the Fermi level lies in the band, and its size is rough", "VASP supplied the band edges' small steps from the k-mesh to the true extrema, and the spin–orbit shift"], "caution": "Some of these results are doubtful; see the notes after them.", "electron_barrier_eV": 0.63, "hole_barrier_eV": 1.36, "hse06_band_gap_eV": 1.99, "interface_energy_J_per_m2": -0.61, "interface_energy_with_no_reservoir_J_per_m2": -0.42, "values_are": "means over the cells", "cells_without_a_result": 0, "barrier_standard_error_eV": 0.08, "barrier_standard_error_is": "from these cells' scatter", "chemical_potentials_against_the_elements_eV": {"Al": -0.63, "As": -0.63, "Zr": 0.0}, "cells": [{"contact_face": "(0001)", "contact_strains_percent": [1.0, -1.0], "area_angstrom2": 91.1, "formula": "Al48As54Zr59", "electron_barrier_eV": 0.75, "hole_barrier_eV": 1.24, "interface_energy_J_per_m2": -0.77, "rough_electron_barriers_at_the_semiconductors_upper_and_lower_faces_from_the_field_in_its_middle_eV": [0.86, 0.64], "depth_of_the_deepest_atom_whose_bonding_differs_from_the_bulks_angstrom": 3.8, "k_mesh": [6, 2, 1], "largest_force_eV_per_angstrom": 0.069, "relaxation_settled": true, "thickest_mixed_layer_angstrom": 4.3, "contact_atoms": 59, "contact_atoms_over_3.6_angstrom_from_the_semiconductors": 22, "structure_from_the_learned_potential": {"lattice_angstrom": [[0.0, 5.676, 0.0], [-16.055, 0.0, 0.0], [6.723, 2.302, 39.825]], "species": ["Zr", "Zr", "Zr", "Zr", "Zr", "Zr", "Zr", "Zr", "Zr", "Zr", "As", "As", "As", "As", "Zr", "Zr", "Zr", "Zr", "Zr", "Zr", "As", "Zr", "Zr", "As", "As", "As", "Al", "As", "Al", "Al", "Al", "Al", "Al", "Al", "Al", "As", "As", "As", "As", "Al", "As", "Al", "As", "Al", "As", "Al", "As", "Al", "As", "Al", "As", "Al", "As", "Al", "As", "Al", "As", "Al", "As", "Al", "As", "Al", "As", "Al", "As", "Al", "As", "Al", "As", "Al", "As", "Al", "As", "Al", "As", "Al", "As", "Al", "As", "Al", "As", "Al", "As", "Al", "As", "Al", "As", "Al", "As", "Al", "As", "Al", "As", "Al", "As", "As", "As", "As", "Al", "Al", "Al", "Al", "As", "Al", "Al", "Al", "As", "As", "As", "Al", "Al", "Zr", "Zr", "As", "Al", "As", "As", "Al", "Zr", "Zr", "Zr", "Zr", "Zr", "Zr", "Zr", "Zr", "Zr", "As", "Al", "As", "As", "Zr", "Zr", "Zr", "Zr", "Zr", "Zr", "Zr", "Zr", "Zr", "Zr", "Zr", "Zr", "Zr", "Zr", "Zr", "Zr", "Zr", "Zr", "Zr", "Zr", "Zr", "Zr", "Zr", "Zr", "Zr", "Zr", "Zr", "Zr", "Zr", "Zr"], "cartesian_positions_angstrom": [[-5.403, 2.061, -15.788], [-10.486, 4.669, -15.514], [-8.718, 1.455, -15.64], [-0.468, 4.543, -15.239], [-15.464, 1.611, -15.359], [-13.514, 4.757, -15.495], [-2.48, 2.314, -15.002], [-7.38, 4.217, -14.94], [-12.094, 1.881, -15.12], [-4.208, 4.978, -14.641], [-9.681, 2.955, -13.616], [-6.708, 0.912, -13.742], [-14.452, 3.192, -13.395], [-11.942, 5.678, -13.215], [-1.562, 0.398, -12.806], [-4.483, 2.033, -12.513], [-0.947, 3.249, -12.33], [-9.323, 5.707, -12.702], [-14.487, 5.948, -12.587], [-11.978, 3.118, -12.17], [-3.578, 4.494, -11.938], [-7.898, 2.553, -11.684], [-6.184, 4.968, -11.775], [-10.177, 1.544, -10.203], [-2.012, 1.672, -10.189], [-13.87, 1.472, -10.192], [-12.032, 5.361, -10.264], [-6.016, 1.467, -10.019], [-0.061, 5.694, -10.224], [-8.354, 5.44, -10.054], [-3.9, 0.161, -9.868], [-14.022, 2.805, -8.084], [-10.094, 2.789, -8.025], [-1.942, 2.891, -8.016], [-6.02, 2.858, -7.98], [-16.01, 4.315, -8.122], [-8.075, 4.214, -7.978], [-3.988, 4.266, -8.006], [-12.04, 4.254, -8.036], [-12.041, 0.0, -6.021], [-14.048, 1.419, -6.021], [-8.028, 0.0, -6.021], [-10.034, 1.419, -6.021], [-4.014, 0.0, -6.021], [-6.021, 1.419, -6.021], [0.0, 0.0, -6.021], [-2.007, 1.419, -6.021], [-10.034, 2.838, -4.014], [-12.041, 4.257, -4.014], [-6.021, 2.838, -4.014], [-8.028, 4.257, -4.014], [-2.007, 2.838, -4.014], [-4.014, 4.257, -4.014], [-14.048, 2.838, -4.014], [0.0, 4.257, -4.014], [-8.028, 0.0, -2.007], [-10.034, 1.419, -2.007], [-4.014, 0.0, -2.007], [-6.021, 1.419, -2.007], [0.0, 0.0, -2.007], [-2.007, 1.419, -2.007], [-12.041, 0.0, -2.007], [-14.048, 1.419, -2.007], [-6.021, 2.838, 0.0], [-8.028, 4.257, 0.0], [-2.007, 2.838, 0.0], [-4.014, 4.257, 0.0], [-14.048, 2.838, 0.0], [0.0, 4.257, 0.0], [-10.034, 2.838, 0.0], [-12.041, 4.257, 0.0], [-4.014, 0.0, 2.007], [-6.021, 1.419, 2.007], [0.0, 0.0, 2.007], [-2.007, 1.419, 2.007], [-12.041, 0.0, 2.007], [-14.048, 1.419, 2.007], [-8.028, 0.0, 2.007], [-10.034, 1.419, 2.007], [-2.007, 2.838, 4.014], [-4.014, 4.257, 4.014], [-14.048, 2.838, 4.014], [0.0, 4.257, 4.014], [-10.034, 2.838, 4.014], [-12.041, 4.257, 4.014], [-6.021, 2.838, 4.014], [-8.028, 4.257, 4.014], [0.0, 0.0, 6.021], [-2.007, 1.419, 6.021], [-12.041, 0.0, 6.021], [-14.048, 1.419, 6.021], [-8.028, 0.0, 6.021], [-10.034, 1.419, 6.021], [-4.014, 0.0, 6.021], [-6.021, 1.419, 6.021], [-0.039, 4.224, 7.968], [-12.056, 4.2, 7.955], [-7.99, 4.337, 8.15], [-2.116, 2.919, 7.945], [-5.956, 2.909, 7.96], [-14.093, 2.848, 7.991], [-9.957, 2.867, 7.992], [-4.003, 4.444, 8.309], [-6.739, 1.835, 10.14], [-0.162, 5.727, 9.846], [-12.196, 5.752, 9.797], [-14.228, 1.444, 10.04], [-2.03, 1.606, 9.997], [-10.096, 1.337, 9.921], [-8.63, 2.36, 11.822], [-4.293, 2.692, 10.451], [-8.292, 5.161, 10.78], [-3.38, 5.311, 11.264], [-12.322, 4.349, 11.752], [-14.468, 3.051, 11.948], [-0.582, 4.612, 11.986], [-5.968, 0.204, 12.001], [-9.973, 4.158, 13.067], [-2.181, 2.472, 12.613], [-11.073, 1.058, 12.522], [-5.983, 3.222, 12.765], [-14.433, 0.407, 13.018], [-12.633, 3.356, 14.231], [-7.871, 0.6, 13.992], [-4.412, 0.844, 14.132], [-1.557, 5.546, 14.365], [-15.737, 3.333, 14.42], [-3.833, 3.666, 14.443], [-10.137, 2.106, 14.887], [-12.536, 0.572, 14.988], [-7.78, 3.422, 14.905], [-10.183, 4.91, 16.015], [-2.161, 2.309, 16.23], [-5.545, 2.379, 16.469], [-13.57, 4.514, 16.922], [-3.704, 5.166, 16.826], [-6.862, 5.232, 16.762], [-14.921, 1.564, 16.32], [-11.744, 2.084, 17.193], [-0.468, 4.713, 17.239], [-8.66, 1.999, 17.225], [-10.493, 1.428, 19.854], [-8.639, 4.475, 19.16], [-13.653, 1.089, 19.282], [-11.642, 4.321, 19.316], [-0.594, 1.47, 19.141], [-14.719, 3.9, 19.788], [-3.723, 1.319, 19.18], [-2.316, 4.05, 19.34], [-6.758, 1.221, 19.371], [-5.476, 4.064, 19.286], [-10.017, 4.981, 21.946], [-8.449, 2.316, 21.733], [-12.902, 5.464, 21.951], [-11.953, 2.605, 22.495], [-0.616, 5.053, 21.759], [-15.034, 1.908, 22.187], [-3.824, 5.058, 21.884], [-2.033, 2.069, 21.745], [-6.922, 5.024, 21.993], [-5.199, 2.336, 21.853]]}, "structure_relaxed_in_r2scan": {"lattice_angstrom": [[0.0, 5.676, 0.0], [-16.055, 0.0, 0.0], [6.749, 2.335, 39.715]], "species": ["Zr", "Zr", "Zr", "Zr", "Zr", "Zr", "Zr", "Zr", "Zr", "Zr", "As", "As", "As", "As", "Zr", "Zr", "Zr", "Zr", "Zr", "Zr", "As", "Zr", "Zr", "As", "As", "As", "Al", "As", "Al", "Al", "Al", "Al", "Al", "Al", "Al", "As", "As", "As", "As", "Al", "As", "Al", "As", "Al", "As", "Al", "As", "Al", "As", "Al", "As", "Al", "As", "Al", "As", "Al", "As", "Al", "As", "Al", "As", "Al", "As", "Al", "As", "Al", "As", "Al", "As", "Al", "As", "Al", "As", "Al", "As", "Al", "As", "Al", "As", "Al", "As", "Al", "As", "Al", "As", "Al", "As", "Al", "As", "Al", "As", "Al", "As", "Al", "As", "As", "As", "As", "Al", "Al", "Al", "Al", "As", "Al", "Al", "Al", "As", "As", "As", "Al", "Al", "Zr", "Zr", "As", "Al", "As", "As", "Al", "Zr", "Zr", "Zr", "Zr", "Zr", "Zr", "Zr", "Zr", "Zr", "As", "Al", "As", "As", "Zr", "Zr", "Zr", "Zr", "Zr", "Zr", "Zr", "Zr", "Zr", "Zr", "Zr", "Zr", "Zr", "Zr", "Zr", "Zr", "Zr", "Zr", "Zr", "Zr", "Zr", "Zr", "Zr", "Zr", "Zr", "Zr", "Zr", "Zr", "Zr", "Zr"], "cartesian_positions_angstrom": [[-5.431, 2.158, -15.678], [-10.463, 4.68, -15.508], [-8.662, 1.444, -15.609], [-0.394, 4.527, -15.208], [-15.449, 1.569, -15.275], [-13.48, 4.822, -15.475], [-2.461, 2.388, -14.901], [-7.416, 4.228, -14.997], [-11.99, 1.873, -15.009], [-4.203, 5.02, -14.549], [-9.686, 2.944, -13.61], [-6.652, 0.822, -13.697], [-14.42, 3.208, -13.364], [-11.918, 5.622, -13.173], [-1.555, 0.353, -12.823], [-4.446, 2.005, -12.442], [-0.868, 3.197, -12.236], [-9.27, 5.667, -12.746], [-14.49, 5.924, -12.604], [-11.97, 3.162, -12.14], [-3.515, 4.434, -11.899], [-7.868, 2.452, -11.751], [-6.178, 4.848, -11.742], [-10.154, 1.546, -10.19], [-2.037, 1.62, -10.16], [-13.93, 1.464, -10.175], [-12.024, 5.395, -10.241], [-5.989, 1.428, -10.028], [-0.061, 5.716, -10.2], [-8.349, 5.414, -10.07], [-3.912, 0.089, -9.843], [-14.023, 2.805, -8.089], [-10.099, 2.784, -8.038], [-1.936, 2.877, -8.019], [-6.039, 2.845, -8.01], [-16.012, 4.309, -8.11], [-8.084, 4.215, -7.969], [-3.99, 4.229, -7.975], [-12.044, 4.26, -8.023], [-12.041, 0.0, -6.021], [-14.048, 1.419, -6.021], [-8.028, 0.0, -6.021], [-10.034, 1.419, -6.021], [-4.014, 0.0, -6.021], [-6.021, 1.419, -6.021], [0.0, 0.0, -6.021], [-2.007, 1.419, -6.021], [-10.034, 2.838, -4.014], [-12.041, 4.257, -4.014], [-6.021, 2.838, -4.014], [-8.028, 4.257, -4.014], [-2.007, 2.838, -4.014], [-4.014, 4.257, -4.014], [-14.048, 2.838, -4.014], [0.0, 4.257, -4.014], [-8.028, 0.0, -2.007], [-10.034, 1.419, -2.007], [-4.014, 0.0, -2.007], [-6.021, 1.419, -2.007], [0.0, 0.0, -2.007], [-2.007, 1.419, -2.007], [-12.041, 0.0, -2.007], [-14.048, 1.419, -2.007], [-6.021, 2.838, 0.0], [-8.028, 4.257, 0.0], [-2.007, 2.838, 0.0], [-4.014, 4.257, 0.0], [-14.048, 2.838, 0.0], [0.0, 4.257, 0.0], [-10.034, 2.838, 0.0], [-12.041, 4.257, 0.0], [-4.014, 0.0, 2.007], [-6.021, 1.419, 2.007], [0.0, 0.0, 2.007], [-2.007, 1.419, 2.007], [-12.041, 0.0, 2.007], [-14.048, 1.419, 2.007], [-8.028, 0.0, 2.007], [-10.034, 1.419, 2.007], [-2.007, 2.838, 4.014], [-4.014, 4.257, 4.014], [-14.048, 2.838, 4.014], [0.0, 4.257, 4.014], [-10.034, 2.838, 4.014], [-12.041, 4.257, 4.014], [-6.021, 2.838, 4.014], [-8.028, 4.257, 4.014], [0.0, 0.0, 6.021], [-2.007, 1.419, 6.021], [-12.041, 0.0, 6.021], [-14.048, 1.419, 6.021], [-8.028, 0.0, 6.021], [-10.034, 1.419, 6.021], [-4.014, 0.0, 6.021], [-6.021, 1.419, 6.021], [-0.084, 4.226, 7.977], [-12.071, 4.218, 7.965], [-7.986, 4.321, 8.136], [-2.184, 2.904, 7.96], [-5.892, 2.919, 7.946], [-14.125, 2.876, 7.974], [-9.98, 2.88, 8.007], [-4.015, 4.467, 8.242], [-6.739, 1.991, 10.134], [-0.209, 5.726, 9.878], [-12.246, 5.77, 9.823], [-14.268, 1.463, 9.987], [-2.112, 1.546, 10.01], [-10.125, 1.343, 9.936], [-8.652, 2.359, 11.778], [-4.282, 2.107, 11.069], [-8.272, 5.193, 10.733], [-3.354, 4.97, 11.382], [-12.358, 4.414, 11.79], [-14.408, 2.997, 11.954], [-0.5, 4.625, 12.057], [-5.928, 0.26, 11.887], [-9.859, 4.176, 13.075], [-1.986, 2.378, 12.673], [-11.033, 1.007, 12.609], [-6.072, 3.4, 12.843], [-14.388, 0.378, 13.136], [-12.57, 3.324, 14.237], [-7.768, 0.723, 14.003], [-4.38, 0.937, 14.052], [-1.475, 5.593, 14.414], [-15.66, 3.301, 14.439], [-3.71, 3.771, 14.339], [-10.061, 2.162, 14.919], [-12.468, 0.537, 15.02], [-7.849, 3.55, 14.954], [-10.144, 4.979, 16.021], [-2.078, 2.352, 16.227], [-5.521, 2.555, 16.346], [-13.566, 4.445, 16.9], [-3.691, 5.243, 16.774], [-6.77, 5.383, 16.725], [-14.856, 1.552, 16.303], [-11.696, 2.071, 17.213], [-0.433, 4.854, 17.289], [-8.597, 2.035, 17.311], [-10.53, 1.508, 19.906], [-8.551, 4.628, 19.114], [-13.617, 0.99, 19.244], [-11.518, 4.373, 19.297], [-0.517, 1.648, 19.102], [-14.528, 3.847, 19.82], [-3.604, 1.462, 19.035], [-2.33, 4.154, 19.285], [-6.59, 1.146, 19.387], [-5.499, 4.012, 19.249], [-9.92, 4.993, 21.923], [-8.388, 2.354, 21.574], [-12.812, 5.439, 21.96], [-11.892, 2.61, 22.562], [-0.554, 5.15, 21.621], [-14.897, 1.939, 22.21], [-3.8, 5.09, 21.83], [-1.888, 2.151, 21.705], [-6.831, 4.974, 22.054], [-5.08, 2.353, 21.781]]}}, {"contact_face": "(10-11)", "contact_strains_percent": [-1.0, -3.3], "area_angstrom2": 91.1, "formula": "Al50As53Zr57", "electron_barrier_eV": 0.47, "hole_barrier_eV": 1.52, "interface_energy_J_per_m2": -0.62, "rough_electron_barriers_at_the_semiconductors_upper_and_lower_faces_from_the_field_in_its_middle_eV": [0.55, 0.39], "depth_of_the_deepest_atom_whose_bonding_differs_from_the_bulks_angstrom": 3.8, "k_mesh": [4, 4, 1], "largest_force_eV_per_angstrom": 0.079, "relaxation_settled": true, "thickest_mixed_layer_angstrom": 3.2, "contact_atoms": 57, "contact_atoms_over_3.6_angstrom_from_the_semiconductors": 21, "structure_from_the_learned_potential": {"lattice_angstrom": [[8.028, 5.676, 0.0], [-8.028, 5.676, 0.0], [-0.907, 3.633, 39.282]], "species": ["Zr", "Zr", "Zr", "Zr", "Zr", "Zr", "Zr", "Zr", "Zr", "Zr", "Al", "Al", "As", "As", "Al", "As", "Zr", "Zr", "Zr", "Zr", "As", "Zr", "Zr", "Al", "Al", "As", "As", "Al", "As", "As", "Al", "As", "Al", "As", "Al", "Al", "Al", "As", "As", "Al", "As", "Al", "As", "Al", "As", "Al", "As", "Al", "As", "Al", "As", "Al", "As", "Al", "As", "Al", "As", "Al", "As", "Al", "As", "Al", "As", "Al", "As", "Al", "As", "Al", "As", "Al", "As", "Al", "As", "Al", "As", "Al", "As", "Al", "As", "Al", "As", "Al", "As", "Al", "As", "Al", "As", "Al", "As", "Al", "As", "Al", "As", "Al", "As", "As", "Al", "As", "Al", "Al", "As", "As", "Al", "Al", "As", "As", "Al", "As", "Al", "As", "Al", "Zr", "Zr", "Al", "As", "Al", "Zr", "Zr", "Zr", "Zr", "As", "Zr", "Zr", "Zr", "Zr", "As", "Zr", "Al", "As", "As", "Zr", "Zr", "Zr", "Zr", "Zr", "Zr", "Zr", "Zr", "Zr", "Zr", "Zr", "Zr", "Zr", "Zr", "Zr", "Zr", "Zr", "Zr", "Zr", "Zr", "Zr", "Zr", "Zr", "Zr", "Zr", "Zr", "Zr", "Zr", "Zr", "Zr"], "cartesian_positions_angstrom": [[-2.316, 7.089, -15.58], [-0.578, 1.414, -15.377], [-5.459, 6.999, -15.348], [0.705, 7.157, -15.3], [4.118, 7.066, -15.009], [2.867, 4.39, -14.979], [-3.107, 4.326, -14.951], [1.838, 9.814, -14.633], [-0.138, 4.45, -14.66], [-1.734, 9.976, -14.505], [-3.726, 8.259, -13.257], [0.22, 11.43, -13.004], [0.092, 8.658, -12.803], [3.649, 8.73, -12.796], [-4.477, 5.717, -12.8], [4.311, 5.152, -12.647], [-1.709, 2.219, -12.615], [1.534, 2.575, -12.563], [1.836, 6.507, -12.547], [-1.622, 6.58, -12.56], [-0.146, 4.458, -11.883], [-1.533, 9.902, -10.987], [1.749, 9.862, -10.909], [0.082, 0.848, -10.615], [-3.873, 5.815, -10.218], [-5.77, 7.341, -10.061], [5.862, 7.152, -10.029], [3.932, 5.691, -10.098], [-1.921, 7.292, -9.933], [1.99, 7.176, -9.903], [-0.007, 5.785, -9.83], [0.03, 10.044, -8.254], [-2.05, 2.823, -7.998], [-3.997, 4.32, -8.143], [2.015, 2.848, -7.968], [1.995, 8.602, -7.919], [-1.938, 8.609, -7.908], [4.011, 4.27, -8.06], [-0.023, 4.206, -7.992], [-4.014, 5.676, -6.021], [2.007, 7.095, -6.021], [0.0, 0.0, -6.021], [-2.007, 7.095, -6.021], [0.0, 5.676, -6.021], [-2.007, 1.419, -6.021], [4.014, 5.676, -6.021], [2.007, 1.419, -6.021], [-2.007, 8.514, -4.014], [-4.014, 4.257, -4.014], [2.007, 2.838, -4.014], [0.0, 9.934, -4.014], [2.007, 8.514, -4.014], [0.0, 4.257, -4.014], [-2.007, 2.838, -4.014], [4.014, 4.257, -4.014], [0.0, 0.0, -2.007], [-2.007, 7.095, -2.007], [4.014, 5.676, -2.007], [2.007, 1.419, -2.007], [-4.014, 5.676, -2.007], [2.007, 7.095, -2.007], [0.0, 5.676, -2.007], [-2.007, 1.419, -2.007], [2.007, 2.838, 0.0], [0.0, 9.934, 0.0], [-2.007, 2.838, 0.0], [4.014, 4.257, 0.0], [-2.007, 8.514, 0.0], [-4.014, 4.257, 0.0], [2.007, 8.514, 0.0], [0.0, 4.257, 0.0], [4.014, 5.676, 2.007], [2.007, 1.419, 2.007], [0.0, 5.676, 2.007], [-2.007, 1.419, 2.007], [0.0, 0.0, 2.007], [-2.007, 7.095, 2.007], [-4.014, 5.676, 2.007], [2.007, 7.095, 2.007], [-2.007, 2.838, 4.014], [4.014, 4.257, 4.014], [2.007, 8.514, 4.014], [0.0, 4.257, 4.014], [2.007, 2.838, 4.014], [0.0, 9.934, 4.014], [-2.007, 8.514, 4.014], [-4.014, 4.257, 4.014], [0.0, 5.676, 6.021], [-2.007, 1.419, 6.021], [-4.014, 5.676, 6.021], [2.007, 7.095, 6.021], [4.014, 5.676, 6.021], [2.007, 1.419, 6.021], [0.0, 0.0, 6.021], [-2.007, 7.095, 6.021], [-0.002, 9.866, 7.928], [-2.057, 8.608, 7.883], [-4.009, 4.362, 8.091], [2.064, 8.535, 7.984], [-2.042, 2.913, 7.967], [0.027, 4.232, 8.133], [3.973, 4.286, 8.15], [2.02, 2.75, 8.096], [-0.353, 11.128, 9.972], [2.206, 7.087, 9.942], [-1.96, 7.413, 9.934], [0.024, 5.878, 10.029], [6.023, 7.257, 9.968], [-3.916, 5.857, 10.102], [-6.272, 6.78, 10.097], [4.152, 5.195, 10.53], [-0.013, 3.121, 11.233], [1.617, 9.3, 11.45], [-1.437, 9.609, 11.899], [2.607, 3.55, 11.898], [-3.483, 4.237, 12.072], [-1.67, 6.561, 12.393], [1.771, 6.202, 12.465], [5.137, 7.021, 12.503], [-5.703, 6.474, 12.815], [-0.202, 1.553, 13.373], [-3.458, 8.745, 13.898], [0.066, 8.662, 14.179], [3.094, 8.828, 14.239], [-1.666, 3.686, 14.265], [-3.54, 5.785, 14.33], [1.546, 3.591, 14.418], [6.319, 5.322, 14.456], [-0.025, 5.845, 14.462], [3.548, 5.84, 14.495], [0.002, 1.211, 16.137], [-1.788, 6.938, 16.232], [1.662, 6.87, 16.341], [-5.018, 6.966, 16.311], [5.01, 7.049, 16.471], [1.559, 9.895, 16.845], [3.419, 4.247, 16.854], [-3.276, 4.337, 16.894], [-0.075, 4.253, 16.939], [-1.514, 9.891, 16.994], [1.612, 2.443, 18.924], [-1.635, 2.474, 19.051], [-3.232, 8.054, 18.917], [0.037, 8.068, 18.929], [3.227, 8.105, 18.933], [1.667, 5.456, 19.349], [-1.577, 5.479, 19.403], [4.866, 5.485, 19.4], [0.067, 11.214, 19.313], [-4.781, 5.472, 19.346], [3.186, 3.661, 21.46], [0.036, 3.69, 21.528], [-1.569, 9.374, 21.423], [1.613, 9.422, 21.472], [-3.257, 3.714, 21.668], [3.267, 6.79, 21.811], [0.119, 6.769, 21.85], [6.552, 6.827, 21.916], [-6.302, 6.714, 21.916], [-3.146, 6.73, 21.79]]}, "structure_relaxed_in_r2scan": {"lattice_angstrom": [[8.028, 5.676, 0.0], [-8.028, 5.676, 0.0], [-0.836, 3.728, 39.272]], "species": ["Zr", "Zr", "Zr", "Zr", "Zr", "Zr", "Zr", "Zr", "Zr", "Zr", "Al", "Al", "As", "As", "Al", "As", "Zr", "Zr", "Zr", "Zr", "As", "Zr", "Zr", "Al", "Al", "As", "As", "Al", "As", "As", "Al", "As", "Al", "As", "Al", "Al", "Al", "As", "As", "Al", "As", "Al", "As", "Al", "As", "Al", "As", "Al", "As", "Al", "As", "Al", "As", "Al", "As", "Al", "As", "Al", "As", "Al", "As", "Al", "As", "Al", "As", "Al", "As", "Al", "As", "Al", "As", "Al", "As", "Al", "As", "Al", "As", "Al", "As", "Al", "As", "Al", "As", "Al", "As", "Al", "As", "Al", "As", "Al", "As", "Al", "As", "Al", "As", "As", "Al", "As", "Al", "Al", "As", "As", "Al", "Al", "As", "As", "Al", "As", "Al", "As", "Al", "Zr", "Zr", "Al", "As", "Al", "Zr", "Zr", "Zr", "Zr", "As", "Zr", "Zr", "Zr", "Zr", "As", "Zr", "Al", "As", "As", "Zr", "Zr", "Zr", "Zr", "Zr", "Zr", "Zr", "Zr", "Zr", "Zr", "Zr", "Zr", "Zr", "Zr", "Zr", "Zr", "Zr", "Zr", "Zr", "Zr", "Zr", "Zr", "Zr", "Zr", "Zr", "Zr", "Zr", "Zr", "Zr", "Zr"], "cartesian_positions_angstrom": [[-2.388, 7.032, -15.522], [-0.679, 1.454, -15.389], [-5.581, 7.028, -15.331], [0.621, 7.147, -15.296], [4.072, 7.068, -15.023], [2.858, 4.406, -15.019], [-3.008, 4.183, -15.006], [1.918, 9.749, -14.614], [-0.106, 4.436, -14.59], [-1.71, 9.959, -14.521], [-3.703, 8.312, -13.248], [0.313, 11.454, -13.052], [0.143, 8.728, -12.808], [3.725, 8.772, -12.763], [-4.372, 5.752, -12.924], [4.339, 5.202, -12.744], [-1.741, 2.012, -12.626], [1.55, 2.62, -12.507], [1.819, 6.475, -12.591], [-1.542, 6.654, -12.559], [-0.245, 4.409, -11.872], [-1.557, 9.91, -10.99], [1.868, 9.852, -10.898], [0.108, 0.813, -10.609], [-3.839, 5.881, -10.315], [-5.776, 7.36, -10.012], [5.894, 7.107, -10.001], [3.945, 5.651, -10.121], [-1.891, 7.312, -9.924], [2.032, 7.174, -9.923], [0.022, 5.786, -9.872], [0.035, 10.042, -8.224], [-2.062, 2.84, -8.015], [-4.015, 4.346, -8.184], [2.006, 2.881, -7.95], [1.998, 8.589, -7.931], [-1.934, 8.619, -7.906], [4.014, 4.276, -8.036], [-0.033, 4.237, -7.988], [-4.014, 5.676, -6.021], [2.007, 7.095, -6.021], [0.0, 0.0, -6.021], [-2.007, 7.095, -6.021], [0.0, 5.676, -6.021], [-2.007, 1.419, -6.021], [4.014, 5.676, -6.021], [2.007, 1.419, -6.021], [-2.007, 8.514, -4.014], [-4.014, 4.257, -4.014], [2.007, 2.838, -4.014], [0.0, 9.934, -4.014], [2.007, 8.514, -4.014], [0.0, 4.257, -4.014], [-2.007, 2.838, -4.014], [4.014, 4.257, -4.014], [0.0, 0.0, -2.007], [-2.007, 7.095, -2.007], [4.014, 5.676, -2.007], [2.007, 1.419, -2.007], [-4.014, 5.676, -2.007], [2.007, 7.095, -2.007], [0.0, 5.676, -2.007], [-2.007, 1.419, -2.007], [2.007, 2.838, 0.0], [0.0, 9.934, 0.0], [-2.007, 2.838, 0.0], [4.014, 4.257, 0.0], [-2.007, 8.514, 0.0], [-4.014, 4.257, 0.0], [2.007, 8.514, 0.0], [0.0, 4.257, 0.0], [4.014, 5.676, 2.007], [2.007, 1.419, 2.007], [0.0, 5.676, 2.007], [-2.007, 1.419, 2.007], [0.0, 0.0, 2.007], [-2.007, 7.095, 2.007], [-4.014, 5.676, 2.007], [2.007, 7.095, 2.007], [-2.007, 2.838, 4.014], [4.014, 4.257, 4.014], [2.007, 8.514, 4.014], [0.0, 4.257, 4.014], [2.007, 2.838, 4.014], [0.0, 9.934, 4.014], [-2.007, 8.514, 4.014], [-4.014, 4.257, 4.014], [0.0, 5.676, 6.021], [-2.007, 1.419, 6.021], [-4.014, 5.676, 6.021], [2.007, 7.095, 6.021], [4.014, 5.676, 6.021], [2.007, 1.419, 6.021], [0.0, 0.0, 6.021], [-2.007, 7.095, 6.021], [0.01, 9.853, 7.893], [-2.053, 8.604, 7.888], [-4.003, 4.374, 8.098], [2.08, 8.538, 7.991], [-2.028, 2.917, 7.996], [0.033, 4.258, 8.099], [3.966, 4.275, 8.145], [2.003, 2.743, 8.13], [-0.38, 11.076, 9.958], [2.21, 7.078, 9.927], [-1.971, 7.397, 9.94], [0.035, 5.873, 10.022], [6.05, 7.238, 9.979], [-3.945, 5.856, 10.16], [-6.312, 6.764, 10.122], [4.166, 5.161, 10.528], [-0.054, 3.144, 11.324], [1.653, 9.286, 11.426], [-1.407, 9.491, 11.829], [2.598, 3.54, 11.882], [-3.403, 4.19, 12.06], [-1.602, 6.506, 12.394], [1.85, 6.231, 12.473], [5.092, 7.051, 12.508], [-5.774, 6.384, 12.895], [-0.258, 1.548, 13.432], [-3.452, 8.731, 13.833], [0.131, 8.62, 14.12], [3.126, 8.82, 14.236], [-1.673, 3.725, 14.266], [-3.512, 5.8, 14.303], [1.55, 3.565, 14.376], [6.366, 5.258, 14.392], [0.03, 5.826, 14.455], [3.594, 5.811, 14.517], [0.029, 1.161, 16.158], [-1.76, 6.91, 16.176], [1.676, 6.873, 16.343], [-4.992, 6.944, 16.304], [5.036, 7.025, 16.474], [1.547, 9.896, 16.831], [3.317, 4.236, 16.891], [-3.255, 4.332, 16.912], [-0.035, 4.229, 16.944], [-1.532, 9.87, 16.954], [1.604, 2.437, 18.964], [-1.65, 2.517, 19.031], [-3.24, 8.109, 18.88], [0.021, 8.066, 18.904], [3.214, 8.1, 18.905], [1.62, 5.446, 19.335], [-1.606, 5.491, 19.379], [4.859, 5.499, 19.395], [-0.002, 11.205, 19.277], [-4.799, 5.476, 19.277], [3.138, 3.697, 21.478], [-0.001, 3.715, 21.572], [-1.596, 9.387, 21.443], [1.583, 9.432, 21.368], [-3.3, 3.739, 21.618], [3.24, 6.793, 21.783], [0.114, 6.793, 21.833], [6.525, 6.818, 21.834], [-6.328, 6.713, 21.915], [-3.218, 6.726, 21.657]]}}, {"contact_face": "(0001)", "contact_strains_percent": [3.1, 1.0], "area_angstrom2": 113.9, "formula": "Al68As70Zr74", "electron_barrier_eV": 0.68, "hole_barrier_eV": 1.31, "interface_energy_J_per_m2": -0.44, "rough_electron_barriers_at_the_semiconductors_upper_and_lower_faces_from_the_field_in_its_middle_eV": [0.8, 0.57], "depth_of_the_deepest_atom_whose_bonding_differs_from_the_bulks_angstrom": 3.9, "k_mesh": [4, 2, 1], "largest_force_eV_per_angstrom": 0.033, "relaxation_settled": true, "thickest_mixed_layer_angstrom": 3.5, "contact_atoms": 74, "contact_atoms_over_3.6_angstrom_from_the_semiconductors": 29, "structure_from_the_learned_potential": {"lattice_angstrom": [[-8.028, 5.676, 0.0], [-4.014, -11.353, 0.0], [3.205, 1.178, 41.977]], "species": ["Zr", "Zr", "Zr", "Zr", "Zr", "Zr", "Zr", "Zr", "Zr", "Zr", "Zr", "Zr", "As", "As", "Zr", "Zr", "Al", "As", "As", "Zr", "Zr", "Zr", "Zr", "Zr", "Zr", "Zr", "Zr", "As", "As", "Al", "Al", "Al", "Zr", "Zr", "Al", "As", "Al", "As", "As", "As", "Al", "Al", "Al", "As", "Al", "Al", "As", "Al", "Al", "As", "As", "As", "Al", "As", "Al", "As", "Al", "As", "Al", "As", "Al", "As", "Al", "As", "Al", "As", "Al", "As", "Al", "As", "Al", "As", "Al", "As", "Al", "As", "Al", "As", "Al", "As", "Al", "As", "Al", "As", "Al", "As", "Al", "As", "Al", "As", "Al", "As", "Al", "As", "Al", "As", "Al", "As", "Al", "As", "Al", "As", "Al", "As", "Al", "As", "Al", "As", "Al", "As", "Al", "As", "Al", "As", "Al", "As", "Al", "As", "Al", "As", "Al", "As", "As", "As", "As", "As", "As", "Al", "Al", "Al", "Al", "Al", "Al", "As", "Al", "Al", "Al", "As", "Al", "As", "As", "As", "As", "As", "Al", "As", "Al", "As", "As", "Al", "Al", "Al", "Zr", "Zr", "Zr", "Al", "Al", "Al", "Zr", "Al", "As", "Al", "Zr", "Zr", "Zr", "Zr", "Zr", "Zr", "Zr", "Zr", "As", "Zr", "As", "Zr", "As", "As", "Zr", "Zr", "Zr", "Zr", "Zr", "Zr", "Zr", "Zr", "Zr", "Zr", "Zr", "Zr", "Zr", "Zr", "Zr", "Zr", "Zr", "Zr", "Zr", "Zr", "Zr", "Zr", "Zr", "Zr", "Zr", "Zr", "Zr", "Zr", "Zr", "Zr", "Zr", "Zr", "Zr", "Zr", "Zr", "Zr"], "cartesian_positions_angstrom": [[-5.567, -8.572, -16.125], [-7.144, 3.092, -15.927], [-1.799, -0.627, -15.851], [-4.862, -1.82, -15.874], [-8.338, -6.582, -15.886], [-10.738, -1.462, -15.809], [-10.914, -4.571, -15.741], [-7.442, -0.096, -15.682], [-8.037, -3.31, -15.572], [-5.282, -5.095, -15.667], [-1.887, -4.107, -15.313], [-4.332, 1.364, -15.19], [-3.953, -3.38, -13.977], [-5.448, 3.419, -13.711], [-6.286, -7.202, -13.679], [-7.744, 4.948, -13.514], [-1.769, 1.345, -13.622], [-5.858, -0.369, -13.348], [-3.577, -6.168, -13.379], [-8.872, -0.96, -13.176], [-3.154, -1.072, -13.091], [-8.786, -5.116, -13.037], [-6.247, -3.156, -12.827], [-11.169, -3.193, -12.761], [-7.514, 1.782, -12.614], [-4.232, 1.632, -11.814], [-2.853, -4.009, -11.59], [-1.071, -1.952, -11.448], [-7.67, -7.04, -11.394], [-8.515, -2.781, -11.199], [-5.462, -8.302, -11.274], [-0.565, 0.579, -11.129], [-6.436, 4.235, -10.658], [-6.081, -1.061, -10.633], [-8.81, 0.006, -10.462], [-5.52, -3.986, -10.221], [-3.226, -0.818, -10.282], [-10.131, -4.356, -10.135], [-6.334, 1.561, -10.058], [-2.42, 1.433, -9.72], [-7.679, -5.218, -9.859], [-3.359, -5.329, -9.356], [-2.015, -3.015, -8.234], [-8.037, -1.335, -8.228], [-9.981, -2.905, -8.066], [-5.985, -2.84, -8.038], [-8.104, 4.303, -8.15], [-6.167, 2.896, -7.93], [-6.142, -8.403, -7.885], [-4.014, -1.424, -8.027], [-8.115, -6.954, -8.044], [-3.992, -7.18, -7.964], [-4.014, 0.0, -6.021], [-6.021, -4.257, -6.021], [-8.028, -5.676, -6.021], [-6.021, 1.419, -6.021], [0.0, 0.0, -6.021], [-2.007, -4.257, -6.021], [-4.014, -5.676, -6.021], [-6.021, -9.934, -6.021], [-8.028, 0.0, -6.021], [-10.034, -4.257, -6.021], [-6.021, -8.514, -4.014], [-4.014, -1.419, -4.014], [-6.021, -2.838, -4.014], [-8.028, -7.095, -4.014], [-10.034, -2.838, -4.014], [-8.028, 4.257, -4.014], [-2.007, -2.838, -4.014], [-4.014, -7.095, -4.014], [-6.021, 2.838, -4.014], [-8.028, -1.419, -4.014], [-4.014, -5.676, -2.007], [-2.007, 1.419, -2.007], [-4.014, 0.0, -2.007], [-6.021, -4.257, -2.007], [-8.028, 0.0, -2.007], [-10.034, -4.257, -2.007], [0.0, 0.0, -2.007], [-2.007, -4.257, -2.007], [-8.028, -5.676, -2.007], [-6.021, 1.419, -2.007], [-2.007, -2.838, 0.0], [-4.014, -7.095, 0.0], [-6.021, -8.514, 0.0], [-4.014, -1.419, 0.0], [-6.021, 2.838, 0.0], [-8.028, -1.419, 0.0], [-10.034, -2.838, 0.0], [-8.028, 4.257, 0.0], [-6.021, -2.838, 0.0], [-8.028, -7.095, 0.0], [0.0, 0.0, 2.007], [-2.007, -4.257, 2.007], [-4.014, -5.676, 2.007], [-2.007, 1.419, 2.007], [-8.028, -5.676, 2.007], [-6.021, 1.419, 2.007], [-8.028, 0.0, 2.007], [-10.034, -4.257, 2.007], [-4.014, 0.0, 2.007], [-6.021, -4.257, 2.007], [-10.034, -2.838, 4.014], [-8.028, 4.257, 4.014], [-2.007, -2.838, 4.014], [-4.014, -7.095, 4.014], [-6.021, -2.838, 4.014], [-8.028, -7.095, 4.014], [-6.021, 2.838, 4.014], [-8.028, -1.419, 4.014], [-6.021, -8.514, 4.014], [-4.014, -1.419, 4.014], [-8.028, 0.0, 6.021], [-10.034, -4.257, 6.021], [0.0, 0.0, 6.021], [-2.007, -4.257, 6.021], [-4.014, 0.0, 6.021], [-6.021, -4.257, 6.021], [-8.028, -5.676, 6.021], [-6.021, 1.419, 6.021], [-4.014, -5.676, 6.021], [-2.007, 1.419, 6.021], [-8.021, -1.506, 7.919], [-4.033, -7.184, 8.004], [-8.038, -7.095, 8.004], [-8.012, 4.274, 8.038], [-4.032, -1.382, 8.079], [-2.033, -2.763, 7.968], [-6.004, 2.853, 7.992], [-6.052, -8.528, 8.051], [-6.007, -2.881, 8.081], [-10.028, -2.923, 8.12], [-8.0, 0.065, 9.728], [-2.086, -4.381, 9.802], [-4.102, -5.778, 9.969], [-8.15, -5.654, 9.965], [-7.948, 5.813, 9.961], [-5.97, 1.429, 10.01], [-3.915, 0.001, 10.117], [-1.948, 1.513, 10.167], [-6.094, -4.31, 10.19], [-10.006, -4.095, 10.302], [-7.833, -1.282, 11.673], [-8.051, 4.444, 11.937], [-6.16, 2.956, 11.926], [-8.135, -7.044, 12.058], [-2.797, -3.964, 12.049], [-3.718, -1.484, 12.136], [-3.704, -6.838, 12.283], [-5.166, -8.994, 12.404], [-7.052, -3.498, 12.469], [-8.667, 0.409, 13.204], [-9.649, -2.464, 13.344], [-6.02, -6.014, 13.456], [-5.99, -0.84, 13.652], [-4.776, -3.349, 13.751], [-8.885, -5.292, 13.792], [-11.869, -5.325, 13.896], [-1.396, -2.432, 13.902], [-3.094, -0.015, 14.072], [-6.719, 1.839, 14.08], [-7.324, -8.583, 14.059], [-2.953, -5.274, 14.608], [-4.516, -8.062, 15.078], [-7.309, -3.347, 15.451], [-7.941, 0.031, 15.955], [-4.72, 1.236, 16.003], [-6.898, 3.557, 16.187], [-10.256, -4.657, 16.147], [-7.733, -6.601, 16.136], [-9.978, -1.888, 16.104], [-4.173, -2.104, 16.172], [-5.243, -5.262, 16.163], [-1.403, -0.272, 16.344], [-1.598, -3.383, 16.468], [-6.347, -8.931, 16.91], [-2.957, -5.503, 17.952], [-3.671, -8.915, 18.316], [-5.608, -0.487, 18.453], [-5.793, -3.683, 18.465], [-4.869, 3.002, 18.575], [-8.53, -1.938, 18.506], [-5.895, -6.872, 18.666], [-7.923, 1.556, 18.633], [-8.694, -5.145, 18.703], [-7.7, 4.98, 18.83], [-2.67, -2.29, 18.818], [-2.564, 0.742, 18.978], [-10.644, -4.859, 21.152], [-5.359, -8.809, 21.165], [-1.632, -0.782, 21.467], [-1.956, -4.118, 21.051], [-10.564, -1.631, 20.824], [-8.005, -6.92, 21.227], [-4.472, 1.088, 21.18], [-4.711, -2.075, 21.156], [-4.928, -5.286, 21.029], [-6.978, 3.06, 21.203], [-7.378, -0.279, 21.138], [-7.64, -3.59, 21.08], [-7.618, 4.738, 23.751], [-2.452, 1.242, 23.815], [-2.911, -2.317, 23.792], [-3.063, -5.511, 23.513], [-3.481, -8.996, 23.659], [-5.182, 2.823, 23.729], [-5.441, -0.388, 23.73], [-5.808, -3.588, 23.667], [-5.963, -6.978, 23.643], [-8.188, 1.61, 23.786], [-8.512, -1.814, 23.493], [-8.688, -5.072, 23.689]]}, "structure_relaxed_in_r2scan": {"lattice_angstrom": [[-8.028, 5.676, 0.0], [-4.014, -11.353, 0.0], [3.156, 1.171, 41.887]], "species": ["Zr", "Zr", "Zr", "Zr", "Zr", "Zr", "Zr", "Zr", "Zr", "Zr", "Zr", "Zr", "As", "As", "Zr", "Zr", "Al", "As", "As", "Zr", "Zr", "Zr", "Zr", "Zr", "Zr", "Zr", "Zr", "As", "As", "Al", "Al", "Al", "Zr", "Zr", "Al", "As", "Al", "As", "As", "As", "Al", "Al", "Al", "As", "Al", "Al", "As", "Al", "Al", "As", "As", "As", "Al", "As", "Al", "As", "Al", "As", "Al", "As", "Al", "As", "Al", "As", "Al", "As", "Al", "As", "Al", "As", "Al", "As", "Al", "As", "Al", "As", "Al", "As", "Al", "As", "Al", "As", "Al", "As", "Al", "As", "Al", "As", "Al", "As", "Al", "As", "Al", "As", "Al", "As", "Al", "As", "Al", "As", "Al", "As", "Al", "As", "Al", "As", "Al", "As", "Al", "As", "Al", "As", "Al", "As", "Al", "As", "Al", "As", "Al", "As", "Al", "As", "As", "As", "As", "As", "As", "Al", "Al", "Al", "Al", "Al", "Al", "As", "Al", "Al", "Al", "As", "Al", "As", "As", "As", "As", "As", "Al", "As", "Al", "As", "As", "Al", "Al", "Al", "Zr", "Zr", "Zr", "Al", "Al", "Al", "Zr", "Al", "As", "Al", "Zr", "Zr", "Zr", "Zr", "Zr", "Zr", "Zr", "Zr", "As", "Zr", "As", "Zr", "As", "As", "Zr", "Zr", "Zr", "Zr", "Zr", "Zr", "Zr", "Zr", "Zr", "Zr", "Zr", "Zr", "Zr", "Zr", "Zr", "Zr", "Zr", "Zr", "Zr", "Zr", "Zr", "Zr", "Zr", "Zr", "Zr", "Zr", "Zr", "Zr", "Zr", "Zr", "Zr", "Zr", "Zr", "Zr", "Zr", "Zr"], "cartesian_positions_angstrom": [[-5.534, -8.662, -16.14], [-7.115, 3.032, -15.991], [-1.769, -0.57, -15.842], [-4.737, -1.823, -16.01], [-8.376, -6.584, -15.913], [-10.783, -1.442, -15.904], [-10.839, -4.485, -15.666], [-7.333, -0.108, -15.65], [-7.933, -3.357, -15.519], [-5.273, -5.107, -15.655], [-1.848, -4.115, -15.423], [-4.315, 1.344, -15.223], [-3.92, -3.371, -14.066], [-5.44, 3.366, -13.76], [-6.212, -7.193, -13.69], [-7.709, 4.909, -13.509], [-1.76, 1.342, -13.6], [-5.796, -0.371, -13.304], [-3.512, -6.198, -13.435], [-8.806, -1.042, -13.311], [-3.086, -1.099, -13.116], [-8.798, -5.152, -13.118], [-6.158, -3.17, -12.824], [-11.174, -3.158, -12.701], [-7.516, 1.747, -12.652], [-4.233, 1.614, -11.811], [-2.962, -4.019, -11.635], [-1.071, -2.017, -11.4], [-7.678, -7.043, -11.457], [-8.496, -2.827, -11.301], [-5.501, -8.331, -11.236], [-0.664, 0.509, -11.181], [-6.388, 4.246, -10.688], [-6.125, -1.07, -10.602], [-8.917, -0.105, -10.59], [-5.555, -4.009, -10.224], [-3.245, -0.862, -10.344], [-10.133, -4.323, -10.123], [-6.311, 1.555, -10.071], [-2.418, 1.376, -9.682], [-7.718, -5.246, -9.878], [-3.295, -5.275, -9.322], [-2.045, -2.976, -8.195], [-8.056, -1.334, -8.236], [-9.996, -2.9, -8.062], [-6.011, -2.846, -8.038], [-8.094, 4.309, -8.138], [-6.178, 2.872, -7.947], [-6.127, -8.387, -7.9], [-4.041, -1.412, -8.044], [-8.127, -6.975, -8.043], [-3.992, -7.145, -7.967], [-4.014, 0.0, -6.021], [-6.021, -4.257, -6.021], [-8.028, -5.676, -6.021], [-6.021, 1.419, -6.021], [0.0, 0.0, -6.021], [-2.007, -4.257, -6.021], [-4.014, -5.676, -6.021], [-6.021, -9.934, -6.021], [-8.028, 0.0, -6.021], [-10.034, -4.257, -6.021], [-6.021, -8.514, -4.014], [-4.014, -1.419, -4.014], [-6.021, -2.838, -4.014], [-8.028, -7.095, -4.014], [-10.034, -2.838, -4.014], [-8.028, 4.257, -4.014], [-2.007, -2.838, -4.014], [-4.014, -7.095, -4.014], [-6.021, 2.838, -4.014], [-8.028, -1.419, -4.014], [-4.014, -5.676, -2.007], [-2.007, 1.419, -2.007], [-4.014, 0.0, -2.007], [-6.021, -4.257, -2.007], [-8.028, 0.0, -2.007], [-10.034, -4.257, -2.007], [0.0, 0.0, -2.007], [-2.007, -4.257, -2.007], [-8.028, -5.676, -2.007], [-6.021, 1.419, -2.007], [-2.007, -2.838, 0.0], [-4.014, -7.095, 0.0], [-6.021, -8.514, 0.0], [-4.014, -1.419, 0.0], [-6.021, 2.838, 0.0], [-8.028, -1.419, 0.0], [-10.034, -2.838, 0.0], [-8.028, 4.257, 0.0], [-6.021, -2.838, 0.0], [-8.028, -7.095, 0.0], [0.0, 0.0, 2.007], [-2.007, -4.257, 2.007], [-4.014, -5.676, 2.007], [-2.007, 1.419, 2.007], [-8.028, -5.676, 2.007], [-6.021, 1.419, 2.007], [-8.028, 0.0, 2.007], [-10.034, -4.257, 2.007], [-4.014, 0.0, 2.007], [-6.021, -4.257, 2.007], [-10.034, -2.838, 4.014], [-8.028, 4.257, 4.014], [-2.007, -2.838, 4.014], [-4.014, -7.095, 4.014], [-6.021, -2.838, 4.014], [-8.028, -7.095, 4.014], [-6.021, 2.838, 4.014], [-8.028, -1.419, 4.014], [-6.021, -8.514, 4.014], [-4.014, -1.419, 4.014], [-8.028, 0.0, 6.021], [-10.034, -4.257, 6.021], [0.0, 0.0, 6.021], [-2.007, -4.257, 6.021], [-4.014, 0.0, 6.021], [-6.021, -4.257, 6.021], [-8.028, -5.676, 6.021], [-6.021, 1.419, 6.021], [-4.014, -5.676, 6.021], [-2.007, 1.419, 6.021], [-8.016, -1.494, 7.928], [-4.024, -7.176, 7.992], [-8.03, -7.096, 7.996], [-8.022, 4.276, 8.029], [-4.042, -1.377, 8.073], [-2.039, -2.76, 7.973], [-6.007, 2.864, 8.0], [-6.04, -8.525, 8.053], [-6.009, -2.889, 8.107], [-10.024, -2.92, 8.124], [-7.99, 0.087, 9.749], [-2.101, -4.396, 9.778], [-4.096, -5.813, 9.999], [-8.136, -5.658, 9.966], [-7.947, 5.819, 9.956], [-5.964, 1.464, 10.018], [-3.922, 0.026, 10.108], [-1.947, 1.528, 10.157], [-6.08, -4.331, 10.193], [-10.001, -4.1, 10.276], [-7.715, -1.26, 11.687], [-8.084, 4.408, 11.899], [-6.161, 2.973, 11.961], [-8.136, -7.021, 12.076], [-2.646, -3.845, 12.034], [-3.719, -1.45, 12.131], [-3.698, -6.858, 12.289], [-5.141, -9.004, 12.41], [-7.03, -3.458, 12.48], [-8.594, 0.423, 13.2], [-9.586, -2.411, 13.355], [-5.987, -5.986, 13.458], [-5.957, -0.862, 13.751], [-4.694, -3.324, 13.724], [-8.889, -5.243, 13.762], [-11.854, -5.372, 13.871], [-1.348, -2.41, 13.974], [-3.085, -0.021, 14.051], [-6.689, 1.847, 14.129], [-7.268, -8.59, 14.048], [-2.931, -5.27, 14.573], [-4.529, -7.956, 15.11], [-7.318, -3.314, 15.497], [-7.976, 0.014, 15.965], [-4.671, 1.252, 16.002], [-6.989, 3.528, 16.292], [-10.261, -4.653, 16.101], [-7.725, -6.593, 16.083], [-9.974, -1.895, 16.15], [-4.131, -2.121, 16.2], [-5.22, -5.206, 16.128], [-1.391, -0.304, 16.319], [-1.64, -3.459, 16.477], [-6.332, -8.926, 16.898], [-3.018, -5.491, 17.907], [-3.671, -8.919, 18.277], [-5.661, -0.495, 18.393], [-5.85, -3.696, 18.429], [-4.868, 3.034, 18.569], [-8.547, -1.89, 18.6], [-5.952, -6.841, 18.676], [-7.96, 1.426, 18.644], [-8.703, -5.187, 18.656], [-7.757, 5.005, 18.87], [-2.494, -2.313, 18.856], [-2.589, 0.676, 18.921], [-10.58, -4.82, 21.096], [-5.347, -8.835, 21.057], [-1.614, -0.796, 21.496], [-1.936, -4.225, 21.003], [-10.656, -1.642, 20.842], [-8.06, -6.924, 21.245], [-4.497, 1.044, 21.072], [-4.74, -2.061, 21.034], [-4.896, -5.221, 21.005], [-7.013, 3.034, 21.098], [-7.298, -0.247, 21.203], [-7.638, -3.668, 21.038], [-7.454, 4.742, 23.634], [-2.504, 1.29, 23.717], [-2.968, -2.396, 23.695], [-2.997, -5.506, 23.512], [-3.542, -9.089, 23.575], [-5.234, 2.701, 23.63], [-5.341, -0.405, 23.72], [-5.847, -3.533, 23.596], [-5.873, -7.03, 23.555], [-8.232, 1.719, 23.712], [-8.572, -1.889, 23.4], [-8.644, -5.029, 23.686]]}}], "notes_on_the_results": {"notes": ["in cell 1 the two interfaces together are rich in the semiconductor's anions, as the search could choose among a face's endings and add atoms; a real contact with fewer to draw on could have another barrier", "in all of its cells the two crystals have mixed, so the interface isn't abrupt: the barrier there is that of the mixed layer found, and not of the contact's own crystal and face, and the interface energy includes the heat of that reaction, as far as this thin cell and short search let it go", "the search could add or remove atoms at the chemical potentials given, as if from a reservoir, and the interface energy includes what that gained; had the two crystals been their only source, with pure elements left over, the same cells would give −0.42 J/m², or less if those elements reacted in turn"]}, "run_times": ["structure search with the learned potential PET-MAD, 3 runs (160 to 212 atoms): 822 to 1,020 s each on 16 vCPUs (AMD EPYC).", "r²SCAN relaxation in our DFT code, 2 runs (160 to 161 atoms): 243 to 382 s each on 16 vCPUs (AMD EPYC).", "r²SCAN single point in our DFT code (161 atoms): 417 s on 60 vCPUs (Intel Xeon).", "r²SCAN single point in our DFT code, 2 runs (160 to 212 atoms): 271 to 344 s each on 60 vCPUs (AMD EPYC, Intel Xeon).", "r²SCAN relaxation in our DFT code (212 atoms): 293 s on 60 vCPUs (Intel Xeon)."]}